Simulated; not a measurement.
{"formula": "SrScGa2Al2", "space_group": "P-3m1", "property": "Bader charges", "method": {"name": "r²SCAN, with Bader's analysis of the density", "program": "our DFT code", "known_error": "In our tests on over 100 crystals, our DFT code's and VASP's mean charges of an element differed by 0.01 e in the median, and by about 0.3 e at most, in perchlorates, where our DFT code's match a calculation with all the electrons."}, "notes": ["A Bader charge is not an oxidation state: in a salt it's usually smaller, and in an alloy it also counts how the atoms share the space.", "Our own script averages the atoms' charges, and gives any maximum of the density on a bond between two like atoms of a non-metal or metalloid to those atoms.", "Electrons between the atoms, as in an electride, count as an atom's unless the density has a maximum there."], "structure": {"cell": {"a": 4.379, "c": 7.879}, "sites": [["Sr", "1a", 0, 0, 0], ["Sc", "1b", 0, 0, 0.5], ["Ga", "2d", "1/3", "2/3", 0.2921], ["Al", "2d", "1/3", "2/3", 0.6978]], "relaxed_in": "r²SCAN", "starting_structure": "a calculated one from the Alexandria database"}, "values": {"mean_charges_e": {"Sr": 1.31, "Sc": 1.41, "Ga": -2.03, "Al": 0.67}, "mean_basin_volumes_Å3": {"Sr": 20.7, "Sc": 12.5, "Ga": 32.1, "Al": 16.7}}, "ground_state": {"method": "r²SCAN", "program": "our DFT code", "energy_above_hull_meV_per_atom": 101, "magnetic_order": "none"}, "run_times": {"this_property": ["Our DFT code, r²SCAN single point with Bader charges (6 atoms, 882 k-points): 9 s on 4 vCPUs (AMD EPYC)."]}}